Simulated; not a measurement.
{"formula": "MoCrB", "space_group": "Pnma", "property": "Bader charges", "method": {"name": "r²SCAN, with Bader's analysis of the density", "program": "our DFT code", "known_error": "In our tests on over 100 crystals, our DFT code's and VASP's mean charges of an element differed by 0.01 e in the median, and by about 0.3 e at most, in perchlorates, where our DFT code's match a calculation with all the electrons."}, "notes": ["A Bader charge is not an oxidation state: in a salt it's usually smaller, and in an alloy it also counts how the atoms share the space.", "Our own script averages the atoms' charges, and gives any maximum of the density on a bond between two like atoms of a non-metal or metalloid to those atoms.", "Electrons between the atoms, as in an electride, count as an atom's unless the density has a maximum there.", "The remaining notes are on the crystal's structure and ground state.", "r²SCAN puts the magnetic metals Cr, Fe and Co too low in energy beside many of their compounds, so one that has been made can seem unstable, most of all where that element is among its competing phases."], "values": {"mean_charges_e": {"Mo": 0.61, "Cr": 0.55, "B": -1.16}, "mean_basin_volumes_Å3": {"Mo": 13.1, "Cr": 9.4, "B": 9.5}}, "structure": {"cell": {"a": 5.891, "b": 3.049, "c": 7.114}, "sites": [["Mo", "4c", 0.0319, 0.25, 0.1712], ["Cr", "4c", 0.138, 0.25, 0.5569], ["B", "4c", 0.2628, 0.25, 0.8591]], "relaxed_in": "r²SCAN", "starting_structure": "a calculated one from the Open Quantum Materials Database"}, "ground_state": {"method": "r²SCAN", "program": "our DFT code", "energy_above_hull_meV_per_atom": 35, "magnetic_order": "none"}, "run_times": {"this_property": ["Our DFT code, r²SCAN single point with Bader charges (12 atoms, 660 k-points): 49 s on 4 vCPUs (AMD EPYC)."]}}